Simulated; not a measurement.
{"formula": "Rb2Hg(CN)4", "space_group": "Fd-3m", "property": "electric field gradients and quadrupole couplings", "method": {"name": "r²SCAN+rVV10", "program": "dft", "known_error": "In our tests on 74 crystals, 83 quadrupole couplings of various elements lay typically 10% from the measured ones, and within 25% four times in five, though small ones can be far off."}, "notes": ["The gradients are for atoms at rest. Vzz is the tensor's principal value of largest size. A coupling is the size of eQVzz/h, for the isotope's tabulated quadrupole moment Q (Stone, IAEA, INDC(NDS)-0833, 2021).", "Spin–orbit coupling is left out, which can move the gradients at and beside Hg. In our tests it moved some heavy elements' by next to nothing, and Bi's in Bi₂Se₃ by over half.", "The remaining notes are on the crystal's structure and ground state.", "The gap in r²SCAN+rVV10 is typically 20 to 30% too narrow, by our tests."], "caution": "The crystal's structure or ground state is in some doubt; see the notes after the results.", "structure": {"origin_choice": 2, "cell": {"a": 13.108}, "sites": [["Rb", "16c", 0, 0, 0], ["Hg", "8b", 0.375, 0.375, 0.375], ["C", "32e", 0.2785, 0.2785, 0.2785], ["N", "32e", 0.2274, 0.2274, 0.2274]], "relaxed_in": "r²SCAN+rVV10", "starting_structure": "a calculated one from the Materials Cloud three-dimensional crystals database, as copied in the data set Massive Atomic Diversity"}, "values": {"sites": {"Rb": {"Vzz_1e21_V_per_m2": -4.39, "asymmetry": 0.0, "isotope": "87Rb", "quadrupole_coupling_size_MHz": 14.2, "highest_NQR_line_MHz": 7.09}, "Hg": {"Vzz_1e21_V_per_m2": 0.0}, "C": {"Vzz_1e21_V_per_m2": -6.06, "asymmetry": 0.0}, "N": {"Vzz_1e21_V_per_m2": -8.57, "asymmetry": 0.0, "Vzz_axis": "along ⟨111⟩ (towards a neighbouring C)", "isotope": "14N", "quadrupole_coupling_size_MHz": 4.24, "highest_NQR_line_MHz": 3.18}}}, "ground_state": {"method": "r²SCAN+rVV10", "program": "dft", "energy_above_hull_meV_per_atom": 289, "magnetic_order": "none"}, "notes_on_the_results": {"notes": ["Among the atoms of N, Vzz lies along 4 different directions.", "By Löwdin's projections, N's p orbital along the axis of Vzz holds 1.50 electrons, and the two across it 1.18 each on average. These counts move charge from anions to cations, so they compare only between sites with like neighbours, and to about 0.03 electron. In our tests such counts followed large changes of a gradient, but not always those of about 10%.", "The remaining notes are on the crystal's structure and ground state.", "Another structure of this formula, one from the Materials Project in space group R-3c, lies 5 meV per atom below the crystal."]}, "run_times": {"this_property": ["r²SCAN+rVV10 single point with electric field gradients (22 atoms, 4×4×4 k-mesh): 23 s on 4 vCPUs (AMD EPYC).", "r²SCAN+rVV10 single point (22 atoms, 4×4×4 k-mesh): 35 s on 4 vCPUs (AMD EPYC).", "Together these used 3.9 vCPU-minutes."]}}